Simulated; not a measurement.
{"formula": "TiNi5Ge", "space_group": "P4/mmm", "property": "band gap", "method": {"name": "HSE06, without phonons or spin–orbit coupling", "program": "dft", "known_error": "In our tests HSE06 closed several narrow gaps, of up to 0.3 eV, and an optical one of 0.75 eV. A zero can also be false where the real crystal has a lower symmetry."}, "structure": {"cell": {"a": 3.632, "c": 6.442}, "sites": [["Ti", "1a", 0, 0, 0], ["Ni", "1c", 0.5, 0.5, 0], ["Ni", "4i", 0, 0.5, 0.2703], ["Ge", "1d", 0.5, 0.5, 0.5]], "relaxed_in": "r²SCAN", "starting_structure": "a calculated one from the Alexandria database"}, "values": {"band_gap_eV": 0.0}, "ground_state": {"method": "r²SCAN", "program": "dft", "energy_above_hull_meV_per_atom": 64, "band_gap_eV": 0.0, "magnetic_order": "none"}, "run_times": {"this_property": ["HSE06 single point with band energies (7 atoms, 216 k-points, bands at 7 k-points): 13 s on 16 vCPUs (AMD EPYC)."]}}